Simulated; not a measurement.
{"formula": "Y7PS5", "space_group": "C2/m", "property": "electric field gradients and quadrupole couplings", "method": {"name": "r²SCAN", "program": "dft", "known_error": "In our tests on 74 crystals, 83 quadrupole couplings of various elements lay typically 10% from the measured ones, and within 25% four times in five, though small ones can be far off."}, "notes": ["The gradients are for atoms at rest. Vzz is the tensor's principal value of largest size. A coupling is the size of eQVzz/h, for the isotope's tabulated quadrupole moment Q (Stone, IAEA, INDC(NDS)-0833, 2021). A site's number counts its element's sites in the structure's order."], "caution": "Some of these results are doubtful; see the notes after them.", "structure": {"cell": {"a": 12.812, "b": 3.863, "c": 23.328, "beta": 91.86}, "sites": [["Y", "4i", 0.0796, 0, 0.3921], ["Y", "4i", 0.0985, 0, 0.1159], ["Y", "4i", 0.1836, 0, 0.8226], ["Y", "4i", 0.2, 0, 0.6805], ["Y", "4i", 0.3582, 0, 0.4625], ["Y", "4i", 0.366, 0, 0.0368], ["Y", "4i", 0.4612, 0, 0.7478], ["P", "4i", 0.1953, 0, 0.2325], ["S", "2a", 0, 0, 0], ["S", "2c", 0, 0, 0.5], ["S", "4i", 0.2728, 0, 0.9291], ["S", "4i", 0.2797, 0, 0.5719], ["S", "4i", 0.4399, 0, 0.3563], ["S", "4i", 0.4576, 0, 0.1434]], "relaxed_in": "r²SCAN", "starting_structure": "a calculated one from the Alexandria database"}, "values": {"sites": {"Y1": {"Vzz_1e21_V_per_m2": 2.06, "asymmetry": 0.03}, "Y2": {"Vzz_1e21_V_per_m2": 1.96, "asymmetry": 0.33}, "Y3": {"Vzz_1e21_V_per_m2": 0.5, "asymmetry": 0.95}, "Y4": {"Vzz_1e21_V_per_m2": 2.73, "asymmetry": 0.36}, "Y5": {"Vzz_1e21_V_per_m2": -0.79, "asymmetry": 0.51}, "Y6": {"Vzz_1e21_V_per_m2": -0.91, "asymmetry": 0.15}, "Y7": {"Vzz_1e21_V_per_m2": 1.75, "asymmetry": 0.2}, "P": {"Vzz_1e21_V_per_m2": 3.5, "asymmetry": 0.57}, "S1": {"Vzz_1e21_V_per_m2": 1.74, "asymmetry": 0.15, "Vzz_axis": "towards a neighbouring Y", "isotope": "33S", "quadrupole_coupling_size_MHz": 2.92, "highest_NQR_line_MHz": 1.46}, "S2": {"Vzz_1e21_V_per_m2": 0.57, "asymmetry": 0.66, "Vzz_axis": "along c", "isotope": "33S", "quadrupole_coupling_size_MHz": 0.964, "highest_NQR_line_MHz": 0.516}, "S3": {"Vzz_1e21_V_per_m2": 0.61, "asymmetry": 0.63, "Vzz_axis": "at 66° to its shortest bond (to Y)", "isotope": "33S", "quadrupole_coupling_size_MHz": 1.02, "highest_NQR_line_MHz": 0.544}, "S4": {"Vzz_1e21_V_per_m2": 0.58, "asymmetry": 0.05, "Vzz_axis": "towards a neighbouring Y", "isotope": "33S", "quadrupole_coupling_size_MHz": 0.977, "highest_NQR_line_MHz": 0.489}, "S5": {"Vzz_1e21_V_per_m2": 0.92, "asymmetry": 0.37, "Vzz_axis": "along a", "isotope": "33S", "quadrupole_coupling_size_MHz": 1.55, "highest_NQR_line_MHz": 0.79}, "S6": {"Vzz_1e21_V_per_m2": 0.48, "asymmetry": 0.89, "Vzz_axis": "along b", "isotope": "33S", "quadrupole_coupling_size_MHz": 0.801, "highest_NQR_line_MHz": 0.45}}}, "ground_state": {"method": "r²SCAN", "program": "dft", "energy_above_hull_meV_per_atom": 54, "magnetic_order": "none"}, "notes_on_the_results": {"notes": ["At S2, a coarser mesh of k-points changes the gradient by 5%.", "At S3, a coarser mesh of k-points changes the gradient by 9%.", "At S4, a coarser mesh of k-points changes the gradient by 16%.", "At S6, a coarser mesh of k-points changes the gradient by 11%.", "By Löwdin's projections, S1's p orbital along the axis of Vzz holds 1.58 electrons, and the two across it 1.59 each on average; S3's p orbital along the axis of Vzz holds 1.57 electrons, and the two across it 1.58 each on average; S5's p orbital along the axis of Vzz holds 1.55 electrons, and the two across it 1.57 each on average. These counts move charge from anions to cations, so they compare only between sites with like neighbours, and to about 0.03 electron. In our tests an imbalance of under 0.2 electron followed the gradient poorly.", "At Y1, Y2, Y3, Y4, Y5, Y6, Y7 and P, a coarser mesh of k-points may change the gradient by up to a quarter, or by 0.04 × 10²¹ V/m² where it is small.", "Where the asymmetry is near 1, Vzz's sign and axis say little."]}, "run_times": {"this_property": ["r²SCAN single point with electric field gradients, 2 runs (26 atoms): 22 s (96 k-points) and 25 s (216 k-points) on 16 vCPUs.", "r²SCAN single point (26 atoms, 225 k-points): 31 s on 16 vCPUs (AMD EPYC).", "Together these used 21 vCPU-minutes."]}}